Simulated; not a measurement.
{"formula": "BaCaPuO6", "space_group": "P-31c", "property": "spin–orbit splittings at the band edges", "method": {"name": "r²SCAN with spin–orbit coupling", "program": "dft", "known_error": "In our tests on 11 semiconductors with no atom heavier than tellurium, r²SCAN's split-off energies were typically 5% under the measured ones (in Carrier and Wei, arXiv:cond-mat/0403409), while its gaps are usually too narrow, and its spin splittings have had only one test against measurement (Sakano et al., arXiv:1205.3005)."}, "notes": ["The bands, and so the gap, were made self-consistent with spin–orbit coupling, with no atom moved.", "The crystal has an inversion, which with time reversal keeps every level twofold, so no band's spins are split.", "The remaining notes are on the crystal's structure and ground state.", "The ground state's two gaps alone don't show whether spin–orbit coupling has inverted the bands.", "Where empty 5f levels set the gap, that in r²SCAN can be far narrower than a hybrid functional's, and we haven't tested it against measurement.", "With spin–orbit coupling a gap in r²SCAN is usually too narrow, unless the bands are inverted, so it needn't be nearer the real one than the gap without."], "structure": {"cell": {"a": 5.849, "c": 10.645}, "sites": [["Ba", "2b", 0, 0, 0], ["Ca", "2c", "1/3", "2/3", 0.25], ["Pu", "2d", "2/3", "1/3", 0.25], ["O", "12i", 0.0455, 0.3978, 0.6481]], "relaxed_in": "r²SCAN", "starting_structure": "a calculated one from the Alexandria database"}, "values": {"r²SCAN_gap_without_the_coupling_eV": 0.74, "r²SCAN_gap_with_the_coupling_eV": 0.42, "valence_top_at": "Γ", "conduction_bottom_at": "Γ", "valence_spin_splitting_meV": 0, "valence_spin_splitting_coefficient_α_eV_Å": 0, "conduction_spin_splitting_meV": 0, "conduction_spin_splitting_coefficient_α_eV_Å": 0}, "ground_state": {"method": "r²SCAN", "program": "dft", "energy_above_hull_meV_per_atom": 141, "magnetic_order": "none"}, "notes_on_the_results": {"notes": ["Without the coupling, neither edge is a threefold level that lies clear of the other bands, so no split-off energy is given."]}, "run_times": {"this_property": ["r²SCAN+SOC single point with band energies (18 atoms, 75 k-points, with a search for the band edges over many further k-points): 52 s on 16 vCPUs (AMD EPYC)."]}}